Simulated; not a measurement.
{"step": "Si2Cl6* → SiCl2SiCl3* + Cl*", "covered_by": "F*, 21 in the cell, or 13.7 a nm²", "face": "NbSi₂(10-12)", "about": "Part of a network of reactions for the thermal atomic layer deposition of NbSi2 on itself. The slab was cut from the crystal at rev-vdW-DF2's lattice (a = 4.810, c = 6.607 Å), and is 7.6 Å thick, with its lowest 52% of atoms held and Si outermost. In rev-vdW-DF2 it had the lowest surface energy, by only 1 to 3%, of 24 endings of 6 low-index faces that aren't polar, each in its smallest cell, at chemical potentials midway between those of the film's equilibria with its two neighbouring solids. In rev-vdW-DF2's tests of this slab with Cl, CO and an adatom, a finer k-mesh than the energies' moved an energy of adsorption by up to 0.006 eV (0.5%), a wider cell (where the site was the same) by 0.01 eV (1.0%), and more held layers by 0.03 eV (2.5%), where the percentages are of those energies' mean size.", "method": "Plane-wave PAW DFT in our DFT code. rev-vdW-DF2 made the structures and vibrations, from starts that learned potentials proposed, and r²SCAN+rVV10, optB88-vdW and RPBE are single points on those structures. optB88-vdW is close kin to rev-vdW-DF2, so their agreement shows little. RPBE has no dispersion, so it binds large fragments too weakly, to the slab and to each other. A star marks what is adsorbed. Energies are electronic, with no zero-point energy unless they say so. PET-MAD ran with D3 dispersion. The slab is Nb27Si60, with its lowest 45 atoms held, in a cell of 1.53 nm² by 27.5 Å, with a dipole correction. Its k-mesh is 2×2 shifted for structures and 3×3 shifted for energies, which are extrapolated from a Gaussian smearing of 0.2 eV. Each energy had a search for lower electronic states. rev-vdW-DF2's also tested for a magnet, and the other methods have spin only where it found one. In a bond or a structure the slab's atoms are marked (s) and the layer's (l), and z is from the slab's highest atom under the layer alone. Atoms count as bonded within 1.22 times the sum of their covalent radii plus 0.1 Å, and hollows of different stacking aren't told apart. Wavenumbers are with the slab held still, so by the reduced mass the stretch of a bond to one of its atoms is too low, by up to about half where that atom is much the lighter. The layer is held still too, so the stretch of a heavy atom's bond to one of its light atoms can be several times too low. The layer's copies are spectators, and whatever the equation names is added to them. Every structure has that same count, which stay whole on the slab but are arranged anew, and its energy is taken against the layer alone, as its own search arranged it, which needn't be the lowest way. What is added can squeeze the spectators into the rest of a small cell, which can cost more than on a wide face at this coverage. Only a metal atom that is added, bare or in a complex, may bond to spectators, and not if one of its ligands is their like. Any other bond to one counts as another species, and so as another step. Whether such a layer would form, or last at a process's temperature, isn't tested here. Each reactant and product is at its lowest found, in a cell of its own with the whole layer. But Si2Cl6* was sought by landing the free molecule, so a lower form may lie behind a barrier. A path may pass through such a form, and the values still count from the given one.", "the_layer_alone_in_rev-vdW-DF2": {"copies_by_their_bonds": {"F to 1 Nb and 1 Si": 10, "F to 1 Si": 10, "F to 2 Nb": 1}, "it_rebuilds_the_face": "It moves atoms of the slab by up to about 1.6 Å."}, "search": "The learned potential PET-MAD began 18 scans and 40 guesses with the bonds half made, tried tops in 112 further arrangements of the spectators, and refined the lowest. DFT tried 2 of its lowest paths, and a lower one may exist. Moves between sites, of the spectators too, are taken to be faster than the step.", "known_errors": ["Against 15 barriers of small molecules on Ru, Rh, Ir and NiAl, derived from measurements (three are those of functionals that match molecular beams, one of them RPBE), the mean absolute error was 0.41 eV (46% of the mean size) in rev-vdW-DF2, 0.50 (55%) in r²SCAN+rVV10, 0.35 (39%) in optB88-vdW and 0.16 (18%) in RPBE. On average rev-vdW-DF2 put the 7 from the gas 0.56 eV (77%) too low, the 5 splittings on the surface 0.29 eV (31%) too low and the 3 recombinations 0.28 eV (22%) too high. In rev-vdW-DF2, 29 differences between them of over 0.2 eV (0.87 on average) were 58% off, and 86% had the right sign. So rev-vdW-DF2 missed our pass mark (0.2 eV and 25%, with differences under 50% off and 85% right in sign). RPBE met it. Trends between faces are barely tested. No measured case had a halogen, a precursor or a large ligand, or was on Mo or a silicide.", "That check is of clean faces. Among spectators only two values were checked, water's binding among O on Ru and CO's barrier to burning among O on Rh (with 0.44 of a layer, against the measured 0.5), and the mean absolute error was 0.18 eV (20% of the mean size) in rev-vdW-DF2, 0.33 (37%) in r²SCAN+rVV10, 0.18 (21%) in optB88-vdW and 0.27 (30%) in RPBE. These are too few for a pass.", "A lower arrangement may exist. A fragment that is no step's reactant has seldom had such a start.", "Of 161 random states and tops on covered faces, a search twice as long from another seed found one lower by over 0.1 eV for 29 (18%), by 1.12 eV at most, and only a higher one for 25. It found one for 1 of the 2 that had none.", "In 14 random cases with no spin in the narrower cells, VASP's r²SCAN+rVV10 gave the saddles' heights over their two ends within 0.008 eV of this program's on average (1.0% of their mean size), and 0.04 eV at worst."], "outcome": "The top is a saddle that was converged on DFT's forces, with a negative curvature along its mode. DFT relaxations from its two sides gave the structures before and after it. Those could stop at 0.05 eV/Å, so either may be a shelf and no true minimum.", "top_above_the_reactants_eV": {"covered": {"rev-vdW-DF2": 2.12, "r²SCAN+rVV10": 2.26, "optB88-vdW": 2.03, "RPBE": 2.62, "range": "0.59 eV, 26% of their mean size (0.23 eV without RPBE)"}, "clean": {"rev-vdW-DF2": 0.29, "r²SCAN+rVV10": 0.4, "optB88-vdW": 0.33, "RPBE": 0.71}}, "top_above_the_free_molecule_eV": {"covered": {"rev-vdW-DF2": 1.6, "r²SCAN+rVV10": 1.66, "optB88-vdW": 1.26, "RPBE": 2.95, "range": "1.69 eV, 90% of their mean size (0.40 eV without RPBE)", "signs": "agree"}, "clean": {"rev-vdW-DF2": -0.23, "r²SCAN+rVV10": -0.14, "optB88-vdW": -0.34, "RPBE": 1.14}}, "rise_of_the_top_from_the_clean_face_eV": {"rev-vdW-DF2": 1.83, "r²SCAN+rVV10": 1.8, "optB88-vdW": 1.59, "RPBE": 1.81, "range": "0.24 eV, 14% of their mean size (0.24 eV without RPBE)", "signs": "agree"}, "rates": {"about": "By transition-state theory, at kT/h over the highest in free energy of the top and the two sides, with no tunnelling, diffusion or count of equivalent paths. Where two fragments meet, a constant is per site, and is to be multiplied by both coverages. The adsorbate's atoms vibrate harmonically on a rigid slab, with imaginary modes and those under 50 cm⁻¹ raised to that, which understates the entropy of what is loosely bound. They leave out the layer's own vibrations and the entropy of its arrangements. The products apart have no energy here, so no rise to them is counted.", "°C": [200, 300, 400], "forward": {"rev-vdW-DF2_zero_point_change_to_the_top_eV": -0.02, "rev-vdW-DF2_prefactor_over_the_top_at_300_°C_per_s": "8.3e+11", "log10_rate_constant_per_s": {"rev-vdW-DF2": [-10.6, -6.6, -3.9], "r²SCAN+rVV10": [-12.0, -7.8, -4.9], "optB88-vdW": [-9.6, -5.8, -3.2], "RPBE": [-15.9, -11.0, -7.6], "range": [6.3, 5.2, 4.4], "range_without_RPBE": [2.4, 2.0, 1.7]}}, "from_the_gas": {"about": "Of an ideal gas that is trapped at every collision, and then either leaves or takes this step, on 15 sites a nm². It assumes a free way to where the path begins, which may be a ready hole in the layer, so the real chance may be orders of magnitude lower.", "collisions_per_site_and_s_at_10_Pa": [4900.0, 4500.0, 4100.0], "log10_chance_per_collision_if_the_way_in_is_free": {"rev-vdW-DF2": [-22.7, -19.5, -17.3], "r²SCAN+rVV10": [-23.4, -20.1, -17.7], "optB88-vdW": [-19.0, -16.5, -14.7], "RPBE": [-37.0, -31.4, -27.3], "range": [18.0, 14.9, 12.6], "range_without_RPBE": [4.4, 3.6, 3.0]}}}, "in_rev-vdW-DF2": {"apart": {"Si2Cl6*": "it lies clear of the slab", "Cl*": "Cl to 1 Si"}, "along_the_path": {"before": {"eV_against_the_top_on_the_structures_mesh": -2.11, "parting_Si2–Cl3_Å": 2.05, "bonded": "it lies clear of the slab"}, "top": {"eV_against_the_top_on_the_structures_mesh": 0.0, "parting_Si2–Cl3_Å": 2.28, "bonded": "Si to 1 Si; Cl to 1 Si"}, "after": {"eV_against_the_top_on_the_structures_mesh": -0.85, "parting_Si2–Cl3_Å": 3.23, "bonded": "Si to 1 Si; Cl to 1 Si"}}, "at_the_top": {"bonds_to_the_slab_Å": {"Si2–Si(s)": [2.67], "Cl3–Si(s)": [2.34]}, "own_bonds_Å": {"Cl1–Si2": 2.06, "Si2–Cl3": 2.28, "Si2–Cl4": 2.09, "Si2–Si5": 2.36, "Si5–Cl6": 2.04, "Si5–Cl7": 2.04, "Si5–Cl8": 2.04}, "bader_charge_e": -0.08, "bader_charges_e": {"Cl1": -0.68, "Si2": 1.8, "Cl3": -0.63, "Cl4": -0.7, "Si5": 2.23, "Cl6": -0.7, "Cl7": -0.7, "Cl8": -0.69}, "work_function_eV": {"the_layer_alone": 6.45, "with_it": 6.11}, "wavenumbers_cm-1": "31i 25 31 40 46 59 67 83 91 103 126 129 173 181 194 211 231 286 383 450 508 566 580 589", "to_the_nearest_spectators_Å": ["Cl3–F(l) 2.77", "Cl3–F(l) 2.93", "Cl8–F(l) 3.19"], "structure_Å": "Cl1 0.00 0.00 2.82; Si2 -1.13 -1.70 3.05; Cl3 -0.31 -3.52 1.95; Cl4 -0.50 -2.44 4.90; Si5 -3.41 -1.41 3.57; Cl6 -3.48 -0.21 5.22; Cl7 -4.16 -3.26 3.98; Cl8 -4.49 -0.54 2.08; Si(s) -1.22 -2.03 0.40; F(l) -0.30 -5.30 -0.17; F(l) 0.33 -1.41 0.03; F(l) -6.53 -2.58 0.72"}}, "notes": ["The two faces' tops are bound in unlike ways, so their difference includes a change of path.", "In RPBE the reactant lies above the free molecule at this structure, so barriers and rates from that state mean little there."], "notes_on_the_results": {"doubts": ["Si2Cl6*, with the layer, moves an atom of the slab by about 1.58 Å, so it doesn't simply lie on the face as that was cut.", "Cl*, with the layer, moves an atom of the slab by about 1.55 Å, so it doesn't simply lie on the face as that was cut.", "The top, with the layer, moves an atom of the slab by about 1.59 Å, so it doesn't simply lie on the face as that was cut."]}, "run_times": ["a search for a fragment's layers with the learned potential PET-MAD (123 atoms): 4,929 s on 16 vCPUs (AMD EPYC).", "anneals by molecular dynamics, and relaxations with a learned potential, and not DFT (108 atoms): 101 s on one shared H100.", "relaxations with a learned potential, and not DFT (108 atoms): 3 s on one shared H100.", "rev-vdW-DF2 relaxation of a slab in our DFT code, 5 runs (108 atoms): 98 to 331 s each on 16 vCPUs (AMD EPYC, Intel Xeon).", "rev-vdW-DF2 single point on a slab in our DFT code, with a search for lower electronic states, 4 runs (108 to 116 atoms): 28 to 567 s each on 16 vCPUs (AMD EPYC, Intel Xeon).", "a search for a fragment's poses with the learned potential PET-MAD (95 atoms): 624 s on 16 vCPUs (AMD EPYC).", "a search for a step's saddles with the learned potential PET-MAD, 2 runs (95 to 116 atoms): 1,914 to 2,530 s each on 16 vCPUs (AMD EPYC).", "a search for a fragment's poses among spectators with the learned potential PET-MAD (116 atoms): 949 s on 16 vCPUs (AMD EPYC).", "rev-vdW-DF2 search for a saddle and its ends in our DFT code, with the learned potential PET-MAD choosing the steps (116 atoms): 934 s on 16 vCPUs (AMD EPYC).", "r²SCAN+rVV10 single point on a slab in our DFT code, with a search for lower electronic states, 2 runs (108 to 116 atoms): 330 to 440 s each on 16 vCPUs (Intel Xeon).", "optB88-vdW single point on a slab in our DFT code, with a search for lower electronic states, 2 runs (108 to 116 atoms): 56 to 203 s each on 16 vCPUs (AMD EPYC, Intel Xeon).", "RPBE single point on a slab in our DFT code, with a search for lower electronic states, 2 runs (108 to 116 atoms): 37 to 170 s each on 16 vCPUs (AMD EPYC, Intel Xeon).", "rev-vdW-DF2 force constants of an adsorbate by finite differences in our DFT code, 2 runs (116 atoms): 442 to 483 s each on 16 vCPUs (AMD EPYC)."]}